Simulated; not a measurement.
{"formula": "Cs4CePm3S8", "space_group": "R-3m", "property": "refractive index and optical absorption", "method": {"name": "r²SCAN+rVV10 by independent particles, moved to HSE06's gap, without excitons, local fields, phonons or spin–orbit coupling", "program": "our DFT code", "known_error": "We have no test on magnets or with 4f electrons held in the core, and in our tests on 54 other crystals with direct gaps over 1.2 eV, it missed the refractive index measured below the gap by 3% on average."}, "notes": ["Spin–orbit coupling, which is left out, splits a partly filled f shell, and may change the gap and this spectrum markedly.", "The onsets share the error of HSE06's gap. We have no test on such magnets, and in our tests on 44 magnetic insulators of 3d metals HSE06 missed the measured gap by 0.7 eV on average.", "The remaining notes are on the crystal's structure and ground state.", "Pm is calculated as trivalent, with its 4f electrons held in the core, so their moment and levels are left out. Its PAW file is pslibrary's, regenerated with an added f projector that was set by agreement with VASP.", "r²SCAN leaves the 4f electron of trivalent Ce at the Fermi level, which can make an insulator a metal. A partly filled 4f shell has several states in r²SCAN, and a calculation can end in one that is up to 0.1 eV per atom above the lowest.", "Beside the open 4f shell of trivalent Ce, Eu or Yb, the gap in r²SCAN+rVV10 usually opens at the 4f levels, and was 4 to 8 times too narrow in our tests on five oxides.", "r²SCAN+rVV10 can choose the wrong magnetic order, or give one to a crystal that really has none."], "caution": "Some of these results are doubtful; see the notes after them.", "structure": {"cell": {"a": 8.392, "c": 24.12}, "sites": [["Cs", "3a", 0, 0, 0], ["Cs", "9e", 0.5, 0, 0], ["Ce", "3b", 0, 0, 0.5], ["Pm", "9d", 0.5, 0, 0.5], ["S", "6c", 0, 0, 0.2291], ["S", "18h", 0.1652, 0.8348, 0.1041]], "relaxed_in": "r²SCAN+rVV10", "starting_structure": "a calculated one from the Alexandria database"}, "values": {"refractive_index_at_long_wavelengths": 2.02, "electronic_permittivity": 4.08, "refractive_index_at_589_nm": 2.07, "refractive_index_at_589_nm_by_polarisation": {"across c": 2.09, "along c": 2.02}, "birefringence_at_long_wavelengths": 0.061, "birefringence_at_589_nm": 0.07, "abbe_number": null, "onset_of_direct_absorption_at_1_per_μm_eV": 4.98, "onset_above_band_gap_eV": 2.26, "onset_of_direct_absorption_at_10_per_μm_eV": 5.14, "direct_absorption_at_589_nm_per_μm": 0, "efficiency_of_an_ideal_solar_cell_0.5_μm_thick_by_direct_absorption_percent": 2.9}, "ground_state": {"method": "r²SCAN+rVV10", "program": "our DFT code", "energy_above_hull_meV_per_atom": 3, "magnetic_order_without_the_4f_moments_of_Pm": "ferromagnetic", "kind_of_order_is_decided_in_this_method": false}, "notes_on_the_results": {"notes": ["Every transition is moved up by 2.19 eV, which makes the least direct gap 2.72 eV, as in HSE06. That is also its band gap. The calculated cell is nearly 4 copies of a smaller one, whose bands it folds together, so the least direct gap here may be an indirect gap of that smaller cell.", "The transition across r²SCAN+rVV10's least direct gap, at Γ in this cell's folded zone, is weak: its Kane energy 2|p|²/m is 0.03 eV, as a mean over polarisations (0.03 across c and 0.01 along c). That is summed over the 3 transitions within about 0.03 eV of the lowest. The first transition at that point whose mean Kane energy is 1 eV or more lies 2.28 eV higher.", "Direct absorption that is under 1 per μm, but can still matter in a thick piece, begins at the least direct gap of 2.72 eV.", "The polarisations' onsets lie close together: their spread, from where one reaches 1 per μm to where all do, is 0.02 eV.", "Up to 10 eV, the mean ε₂, smoothed by 0.1 eV, has peaks of 5.0 at 6.1 eV and 8.7 at 9.2 eV.", "The mean index rises by 0.0423 from 656 to 486 nm, for an Abbe number of 25.3, which doesn't count, since the crystal absorbs at or near those wavelengths.", "Sunlight (AM1.5G) offers 3.8 mA/cm² above the band gap of 2.72 eV, of which a film 500 nm thick on a mirror, with no reflection at its front, absorbs 1.3. With only the radiative loss of a perfect absorber with that gap, a film's efficiency would be 2.9%. That is as uncertain as the absorption near the edge.", "The shift exceeds the gap that it corrects, so the strength of the absorption near the edge is uncertain. Where that absorption is strong, the index is uncertain too, even at long wavelengths. In a magnet one shift for all transitions is crude, and those within an ion's own shell, which colour many such crystals, are missing. The 4f electrons of Pm are held in the core, so every transition from or to them is missing, and the real crystal can absorb light below these onsets. r²SCAN+rVV10 misplaces the f levels of Ce, so the transitions from or to them are unreliable.", "The remaining notes are on the crystal's structure and ground state.", "The magnetic order is undecided, since the lowest states are too close to rank with confidence. The spins lie 8.4 Å or more apart and hardly couple, so they would be paramagnetic at all but the lowest temperatures."]}, "run_times": {"this_property": ["Our DFT code, HSE06 single point with band energies (16 atoms, 16 k-points, bands at 3 k-points, spin-polarised): 2.1 min on 16 vCPUs (AMD EPYC).", "Our DFT code, r²SCAN+rVV10 single point with independent-particle optics, 2 runs (16 atoms, 128 k-points, spin-polarised): 67 s (1 k-point for the optics, 53 empty bands) and 9.7 min (113 empty bands, k·p interpolation between the k-points) on 16 vCPUs (Intel Xeon).", "Together these used 3.4 vCPU-hours."]}}